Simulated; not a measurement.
{"formula": "VMnB4", "space_group": "I-4m2", "property": "magnetic ground state among collinear orders", "method": {"name": "r²SCAN", "program": "dft", "known_error": "On metals of V to Ni other than oxides and halides in our tests, it told rightly whether a magnet has a net moment or is an antiferromagnet in 82 of 96, made strong magnets' net moments 14% too large on average, and gave moments to 13 of 22 that have no magnetic order. Its competing phases and elements may have used any of our builds. Put on one zero, their energies agreed within 0.13 meV per atom in nine of ten, but about one magnetic run in fifty ended in another state."}, "notes": ["The moments are spins alone, and a site's is that within a sphere whose radius is about 0.4 of its atom's shortest bond.", "Plain r²SCAN's moments in the antiferromagnetic metals that we tested were about right where the measured ones are large, but 1 to 2 μB too high where those are about 2 μB or less. Plain r²SCAN also gives moments, small or large, to many metals that have no magnetic order."], "caution": "Some of these results are doubtful; see the notes after them.", "structure": {"cell": {"a": 2.998, "c": 10.453}, "sites": [["V", "2a", 0, 0, 0], ["Mn", "2c", 0, 0.5, 0.25], ["B", "4e", 0, 0, 0.4174], ["B", "4f", 0, 0.5, 0.6665]], "relaxed_in": "r²SCAN", "starting_structure": "a calculated one from the Alexandria database"}, "values": {"magnetic_order": "antiferromagnetic", "kind_of_order_is_decided_in_this_method": true, "net_moment_μB_per_formula_unit": 0.0, "site_moments_μB": {"V": [0.22, -0.22], "Mn": [2.85, -2.85]}, "list_of_orders": [{"order": "the ground state's order (spins opposed in half of the Mn–Mn pairs at 2.99 Å, all at 4.23 Å and half at 5.62 Å)", "energy_meV_per_magnetic_atom": -1.6}, {"order": "parallel spins", "energy_meV_per_magnetic_atom": 0}, {"order": "spins opposed in half of the Mn–Mn pairs at 2.99 Å, half at 4.23 Å and 1/4 at 5.62 Å", "energy_meV_per_magnetic_atom": 3.3}, {"order": "spins opposed in 1/4 of the Mn–Mn pairs at 2.99 Å, half at 4.23 Å and 1/4 at 5.62 Å", "energy_meV_per_magnetic_atom": 7.9}, {"order": "spins opposed in all of the Mn–Mn pairs at 2.99 Å, none at 4.23 Å and half at 5.62 Å", "energy_meV_per_magnetic_atom": 62}]}, "ground_state": {"method": "r²SCAN", "program": "dft", "energy_above_hull_meV_per_atom": 72}, "notes_on_the_results": {"notes": ["By their coarse meshes of k-points, the list's energies can be several meV off.", "Another structure of this formula, one from OQMD in space group P6/mmm, lies 48 meV per atom below the crystal.", "Spins are opposed in half of the Mn–Mn pairs at 3.00 Å and in all at 4.24 Å. The spins form alternating (101) layers, 2.9 Å apart.", "This is the lowest state found from 14 collinear starts. The list's distances and energies, per Mn, are from rougher runs with fewer k-points, on the structure relaxed from parallel spins. With the two compared states relaxed and with the full k-points, this state lies 20 meV per Mn below parallel spins. The list leaves out further states, from +27 up.", "By our own fit to the orders' energies, the couplings compete. So a non-collinear order, which this search leaves out, is likely to be lower.", "In its magnetic order, a distortion shifts atoms by up to 0.03 Å, which is averaged out in the structure that is given."]}}